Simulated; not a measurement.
{"formula": "AlSiP", "space_group": "P3m1", "property": "point defect", "of": {"defect": "Se on P's site", "site": ["P", "1b", "1/3", "2/3", 0.0863]}, "method": {"name": "HSE06 supercell at one k-point, with the atoms held where r²SCAN left them after a search in PBEsol, and corrected for its size", "program": "VASP 6.6.1, with our DFT code for the band gap and the permittivities, and pydefect 0.10.1 for the correction", "known_error": "Twenty donors' levels were 0.13 eV from measured ones on average, but the eight deeper than 0.1 eV were 0.3 off and the worst 1.2."}, "notes": ["Charges from +1 to −1 were calculated, in a supercell of 54 atoms whose images lie 11.6 Å apart. There, at one mean-value k-point, away from Γ, VASP relaxed eleven defect structures with PBEsol, and then, with r²SCAN, the best at each charge that the defect held. A relaxation stops, often at its first step in the second functional, once it is predicted to gain under 4 meV more in the first or 8 meV in the second, and that gain is counted. One that runs out of steps may have up to 50 meV left. The size correction (after Kumagai and Oba) uses a static permittivity of 10.3 to 10.5 by axis. Of two sites it is on the one that is lowest at a charge of +1, by 0.37 eV in PBEsol. Its other charges were started only there, and on another site its levels may differ.", "Only the nearest neighbours are listed, so longer bonds may be left out.", "A shallow level's depth isn't the hybrid's own, since the model takes its mass and permittivity from the study in r²SCAN.", "The remaining notes are on the crystal's structure and ground state.", "The gap in r²SCAN is typically 20 to 30% too narrow, by our tests."], "caution": "Some of these results are doubtful; see the notes after them.", "values": {"host_band_gap_eV": 1.65, "stable_charges": [1, 0], "transition_levels": [{"charges": "+1/0", "above_valence_band_eV": 1.61, "below_conduction_band_eV": 0.04, "kind": "shallow donor"}]}, "structure": {"cell": {"a": 3.865, "c": 9.527}, "sites": [["Al", "1a", 0, 0, 0], ["Al", "1b", "1/3", "2/3", 0.3331], ["Si", "1a", 0, 0, 0.7401], ["Si", "1c", "2/3", "1/3", 0.6586], ["P", "1b", "1/3", "2/3", 0.0863], ["P", "1c", "2/3", "1/3", 0.4181]], "relaxed_in": "r²SCAN", "starting_structure": "a calculated one from the Alexandria database"}, "ground_state": {"method": "r²SCAN", "program": "our DFT code", "energy_above_hull_meV_per_atom": 58, "magnetic_order": "none"}, "notes_on_the_results": {"notes": ["VASP then ran HSE06 on two of the defect's structures and on the perfect cell, with the atoms held. Those are the states that were stable in r²SCAN or might become so, and the hybrid hasn't tested any other charge. The valence-band top is the perfect cell's highest level, moved by r²SCAN's step from its k-point to the true top, and the gap of 1.7 eV is HSE06's by our DFT code.", "As the Fermi level rises through the gap, the defect's charge goes from +1 to 0. (+1/0) is shallow: no deeper state of its electron was found, and a hydrogen-like model with a calculated band mass of 0.36 free-electron masses binds it by roughly 0.045 eV. No negative state was found to be stable in the gap.", "Counting from the valence-band top, the study from r²SCAN's energies, in the same gap, has (+1/0) shallow, about 0.045 eV from the conduction-band bottom by a hydrogen-like model.", "At a charge of +1, it has 4 Al at 2.48 to 2.53 Å, where P had 4 Al at 2.35 to 2.38 Å.", "In HSE06 some of the charge is in a band at a charge of 0, so that state is left out.", "At a charge of −1 the extra electrons spread widely from each of the search's usual starting structures that settled in PBEsol, whose conduction band lies too low. So four distorted starting structures were relaxed again at a k-point where that band lies 0.31 eV higher. None gave a settled structure with those electrons localised in the gap. A DX centre isn't ruled out.", "These further numbers aren't settled. A state at a charge of 0 isn't counted, since some of the charge is in a band. If it is counted, then by HSE06's own states, at +1 and 0, (+1/0) lies 0.02 eV inside the conduction band. The energy of so spread an electron depends on the cell. At its one k-point, the perfect crystal's lowest empty level lies 0.36 eV above the conduction-band bottom, and the electron gains up to 0.12 eV by exchange with itself."]}, "run_times": {"this_property": ["Our DFT code, r²SCAN single point (6 atoms, 72 k-points): 5 s on 4 vCPUs (AMD EPYC).", "Our DFT code, HSE06 single point with band energies (6 atoms, 144 k-points, bands at 1 k-point): 23 s on 16 vCPUs (AMD EPYC).", "Our DFT code, r²SCAN single point with band energies (6 atoms, 144 k-points, bands at 4 k-points): 4 s on 4 vCPUs (AMD EPYC).", "Our DFT code, r²SCAN DFPT Γ-point phonons, permittivity and Born charges with their ground state (6 atoms, 144 k-points, 576-point k-mesh for the density and further k-points of its own for the field's response): 17 s on 16 vCPUs (AMD EPYC).", "pydefect, finite-size charge corrections, 11 runs: 2 to 3 s each on 4 vCPUs (AMD EPYC), summing to 23 s.", "Its runs, timed or not, include those on the perfect crystal, and the semilocal search for the defect's structures."]}}